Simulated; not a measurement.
{"subject": "Segregation of Ti in place of Ru to the coincidence interface of RuAl(110) with Si-terminated 3C-SiC(111)", "series": ["Guests in place of Ru at the coincidence interface of RuAl(110) with Si-terminated 3C-SiC(111), in which the guest changes", "Ti in place of Ru at the interfaces of RuAl (CsCl type), in which the other material or the faces that meet changes"], "method": "Plane-wave PAW r²SCAN, at a cutoff of 450 eV, with no spin–orbit coupling, zero-point energy or entropy. The periodic cell has 316 sites and one guest for every 1.64 nm² of the interface, 12.3 Å from its images. Its size is fixed, and its second interface, whose atoms are held, is 12.6 Å away across the RuAl. The learned potential PET-MAD proposed forms at the interface from 104 starts. r²SCAN relaxed 8 of those forms, mostly the likeliest to be lowest. The perfect crystal, in a cell of 128 sites, was searched likewise. Throughout, the perfect crystal included, the guest replaces one Ru atom. It may prefer another sort of site, which isn't compared here. A guest beside a vacancy wasn't tried, and a large one may lie lower there. Nor was it tried on the sites of the SiC or inside that, where it may lie lower. Relaxations ran to 0.015 eV/Å, looser than the program's default, on 3 k-points with a Gaussian smearing of 0.25 eV. Each energy is a single point on 15 k-points, at a smearing of 0.15 eV, with a search for lower electronic states, extrapolated to no smearing. In those the program solves a few k-points and interpolates to the rest, which isn't its default, and the search's trials take a coarser mesh. The other cells' meshes are about as dense. The other methods are such single points on r²SCAN's lowest structures, scaled to their own volume of RuAl: PBEsol (390 eV, lengths × 0.9975) and RPBE (390 eV, lengths × 1.0131). Neighbours are an element's atoms up to 1.25 times as far as its nearest. A segregation energy is a form's energy less that of the guest's lowest form in the perfect crystal, so a negative one means that the interface binds it. Whether the guest would dissolve or precipitate isn't tested.", "known_errors": "In our tests on 6 cases at interfaces, twice the area moved the lowest segregation energy by 0.04 eV on average (8% of the mean size, and at most 0.11 eV), and the change in the work of separation by 0.07 eV on average (8% of the mean size, and at most 0.18 eV). Harder searches on other potentials found a form over 0.05 eV lower, in the bulk or at the interface, in none of 20 random cases, and on the faces in 4 of 20. None of those tests had a compound wire or SiO2. ", "lab_check": "Too few measurements could be compared to pass or fail our segregation energies at interfaces. Against the only one, a loosely measured enthalpy at Al's interface with Al₂O₃, r²SCAN bound the guest too weakly, by 57% of the measured size.", "clean_interface": {"method": "r²SCAN", "surface_cells_of_wire_and_partner": [13, 20], "angle_between_their_shortest_lattice_vectors_deg": 16.1, "wire_strain_percent": 0, "partner_principal_strains_percent": [0.8, -1.3], "wire_thickness_A": 12.6, "partner_thickness_A": 10.4, "wire_atoms_in_a_full_layer": 26, "wire_atoms_added_at_the_interface": 0, "wires_outer_layers": [{"atoms": 26, "spacing_from_the_partners_first_layer_A": 2.27}], "pairs_across_the_interface": {"Al-C": {"shortest_A": 3.01}, "Al-Si": {"shortest_A": 2.57, "within_2.78_A": {"pairs_per_nm2": 5.5, "mean_A": 2.66}}, "Ru-C": {"shortest_A": 2.39, "within_2.66_A": {"pairs_per_nm2": 2.4, "mean_A": 2.45}}, "Ru-Si": {"shortest_A": 2.36, "within_3.08_A": {"pairs_per_nm2": 14.7, "mean_A": 2.55}}}, "work_of_separation_J_m2": 3.78, "work_of_parting_one_layer_within_the_wire_J_m2": 4.19, "found_by": "learned potentials' searches over translations and the number of the wire's formula units, with the lowest forms relaxed in r²SCAN. The orientation and termination were chosen, and the interface was kept sharp."}, "doubts": ["Some of these results are doubtful; see the notes after them."], "in_the_perfect_crystal": [{"form": "in place of Ru", "r²SCAN": {"site_without_the_guest": {"neighbours": "8 Al at a mean 2.58 Å and 6 Ru at a mean 2.98 Å", "Voronoi_volume_A3": 13.3}, "guest_to_neighbours_A": {"Al": [2.74, 2.74, 2.74, 2.74, 2.74, 2.74, 2.74, 2.74], "Ru": [2.85, 2.85, 2.85, 2.85, 2.86, 2.86]}, "guest_Voronoi_volume_A3": 14.4, "largest_move_of_the_host_A": 0.15, "guest_Bader_charge_e": 1.24, "guest_Hirshfeld_moment_muB": 0.0}, "PBEsol": {"guest_Hirshfeld_moment_muB": 0.0}, "RPBE": {"guest_Hirshfeld_moment_muB": 0.0}}], "at_the_interface": [{"form": "in place of Ru, 0.7 Å from the plane", "such_places_per_nm2": 0.61, "r²SCAN": {"site_without_the_guest": {"neighbours": "1 C at a mean 2.39 Å, 3 Si at a mean 2.58 Å, 6 Al at a mean 2.77 Å and 4 Ru at a mean 3.18 Å", "Voronoi_volume_A3": 14.5}, "guest_to_neighbours_A": {"C": [2.44], "Ru": [2.62, 3.09, 3.2], "Si": [2.63, 2.67, 2.73], "Al": [2.64, 2.7, 2.82, 2.86, 2.9, 3.03]}, "guest_Voronoi_volume_A3": 15.0, "largest_move_of_the_host_A": 0.23, "guest_Bader_charge_e": 1.23, "guest_Hirshfeld_moment_muB": 0.0, "segregation_energy_eV": -0.39}, "PBEsol": {"guest_Hirshfeld_moment_muB": 0.0}, "RPBE": {"guest_Hirshfeld_moment_muB": 0.0}}, {"form": "in place of Ru, 3.3 Å from the plane", "such_places_per_nm2": 0.61, "r²SCAN": {"site_without_the_guest": {"neighbours": "8 Al at a mean 2.56 Å and 6 Ru at a mean 2.98 Å", "Voronoi_volume_A3": 13.0}, "guest_to_neighbours_A": {"Al": [2.66, 2.72, 2.72, 2.73, 2.74, 2.74, 2.76, 2.79], "Ru": [2.73, 2.75, 2.82, 2.85, 2.87, 2.97]}, "guest_Voronoi_volume_A3": 14.2, "largest_move_of_the_host_A": 0.22, "guest_Bader_charge_e": 1.28, "guest_Hirshfeld_moment_muB": 0.0, "segregation_energy_eV": -0.28}}, {"form": "in place of Ru, 1.1 Å from the plane", "such_places_per_nm2": 0.61, "r²SCAN": {"site_without_the_guest": {"neighbours": "2 Si at a mean 2.72 Å, 6 Al at a mean 2.61 Å, 4 Ru at a mean 2.98 Å and 2 C at a mean 3.33 Å", "Voronoi_volume_A3": 14.2}, "guest_off_that_site_A": 0.5, "guest_to_neighbours_A": {"Si": [2.51, 2.76, 2.95], "C": [2.55], "Al": [2.57, 2.77, 2.8, 2.83, 2.98, 3.04], "Ru": [2.59, 2.98, 3.02]}, "guest_Voronoi_volume_A3": 15.2, "largest_move_of_the_host_A": 0.4, "guest_Bader_charge_e": 1.23, "guest_Hirshfeld_moment_muB": 0.0, "segregation_energy_eV": -0.26}}, {"form": "in place of Ru, 0.7 Å from the plane", "such_places_per_nm2": 0.61, "r²SCAN": {"site_without_the_guest": {"neighbours": "3 Si at a mean 2.59 Å, 1 C at a mean 2.42 Å, 6 Al at a mean 2.75 Å and 4 Ru at a mean 3.16 Å", "Voronoi_volume_A3": 14.3}, "guest_to_neighbours_A": {"C": [2.52], "Ru": [2.55, 2.95, 3.12], "Si": [2.61, 2.78, 2.82], "Al": [2.62, 2.73, 2.84, 2.85, 2.91, 2.93]}, "guest_Voronoi_volume_A3": 15.0, "largest_move_of_the_host_A": 0.36, "guest_Bader_charge_e": 1.24, "guest_Hirshfeld_moment_muB": 0.01, "segregation_energy_eV": -0.18}}, {"form": "in place of Ru, 3.2 Å from the plane", "such_places_per_nm2": 0.61, "r²SCAN": {"site_without_the_guest": {"neighbours": "8 Al at a mean 2.58 Å and 6 Ru at a mean 3.06 Å", "Voronoi_volume_A3": 13.3}, "guest_to_neighbours_A": {"Ru": [2.61, 2.71, 2.74, 2.81, 2.92], "Al": [2.68, 2.7, 2.72, 2.73, 2.74, 2.77, 2.8, 2.81]}, "guest_Voronoi_volume_A3": 14.3, "largest_move_of_the_host_A": 0.23, "guest_Bader_charge_e": 1.24, "guest_Hirshfeld_moment_muB": 0.0, "segregation_energy_eV": -0.08}}, {"form": "in place of Ru, 0.6 Å from the plane (the roomiest site)", "such_places_per_nm2": 0.61, "r²SCAN": {"site_without_the_guest": {"neighbours": "1 C at a mean 2.39 Å, 3 Si at a mean 2.58 Å, 6 Al at a mean 2.77 Å and 4 Ru at a mean 3.22 Å", "Voronoi_volume_A3": 14.6}, "guest_to_neighbours_A": {"C": [2.51], "Si": [2.54, 2.68, 2.92], "Al": [2.64, 2.69, 2.76, 2.87, 2.9, 2.9], "Ru": [2.94, 2.96, 3.05, 3.4]}, "guest_Voronoi_volume_A3": 15.2, "largest_move_of_the_host_A": 0.16, "guest_Bader_charge_e": 1.22, "guest_Hirshfeld_moment_muB": 0.0, "segregation_energy_eV": -0.06}}, {"form": "in place of Ru, 3.3 Å from the plane (the tightest site)", "such_places_per_nm2": 0.61, "r²SCAN": {"site_without_the_guest": {"neighbours": "8 Al at a mean 2.55 Å and 6 Ru at a mean 3.00 Å", "Voronoi_volume_A3": 12.9}, "guest_to_neighbours_A": {"Ru": [2.58, 2.76, 2.91, 2.92, 2.94, 3.13], "Al": [2.64, 2.67, 2.68, 2.72, 2.73, 2.73, 2.74, 2.76]}, "guest_Voronoi_volume_A3": 14.1, "largest_move_of_the_host_A": 0.24, "guest_Bader_charge_e": 1.21, "guest_Hirshfeld_moment_muB": 0.0, "segregation_energy_eV": 0.3}}], "lowest_form": {"segregation_energy_eV": {"r²SCAN": -0.39, "PBEsol": -0.56, "RPBE": -0.46}, "agreement": "The methods agree on the sign. In r²SCAN, PBEsol and RPBE the interface binds the guest. They span 0.17 eV, or 30% of the largest."}, "cohesion": {"method": "The cell is parted between its two materials by 13 Å of vacuum, with a dipole correction, and relaxed. The change in the work of separation is the guest's energy on the faces less that in its lowest form at the interface (Rice and Wang's measure), so a positive one strengthens it and a negative one embrittles it. This is ideal brittle parting, with no plasticity, and it matters only as far as the guest gathers there. r²SCAN relaxed 4 of the potential's forms on the faces. The two materials stay joined at the cell's second interface.", "lab_check": "This sort missed its lab check, of the sign of a guest's effect on adhesion. With the guest in the lowest form that counted on either face, r²SCAN (in some cases r²SCAN+rVV10) had the right sign in 12 of 13 cases where it lowers a measured adhesion, and in 6 of 11 where it raises one (3 of 11 before we found values on oxides' faces unsound, and stopped counting them). With the guest kept on the wire's face those were 9 of 13 and 9 of 11. Most of the measurements are loose, and a bare face can be far more reactive than a real one.", "doubts": ["Some of these results are doubtful; see the notes after them."], "with_the_guest_on_the_face_of_the_wire": {"form": "in place of Ru, 1.8 Å beneath the outermost plane of the face of RuAl", "r²SCAN": {"site_without_the_guest": {"neighbours": "8 Al at a mean 2.57 Å and 6 Ru at a mean 2.98 Å", "Voronoi_volume_A3": 13.2}, "guest_off_that_site_A": 0.32, "guest_to_neighbours_A": {"Ru": [2.44, 2.44, 2.9, 2.93], "Al": [2.74, 2.74, 2.74, 2.75, 2.75, 2.76, 2.88, 2.89]}, "guest_Voronoi_volume_A3": 14.3, "largest_move_of_the_host_A": 0.45, "guest_Bader_charge_e": 1.29, "guest_Hirshfeld_moment_muB": 0.01, "change_in_work_function_eV": -0.03, "segregation_energy_eV": -0.9}, "PBEsol": {"guest_Hirshfeld_moment_muB": 0.0}, "RPBE": {"guest_Hirshfeld_moment_muB": 0.0}, "change_in_work_of_separation_eV_per_guest": {"r²SCAN": -0.51, "PBEsol": -0.43, "RPBE": -0.38}, "at_this_coverage": {"r²SCAN": {"J_m2": -0.05, "percent_of_the_clean_work": -1.3}}, "agreement": "The methods agree on the sign. In r²SCAN, PBEsol and RPBE it lowers the work of separation of the interface. They span 0.13 eV, or 25% of the largest."}, "with_the_guest_on_the_face_of_the_other_material": {"form": "1.7 Å beyond the outermost plane of the face of SiC, with one Ru site left empty on the other face", "r²SCAN": {"site_without_the_guest": {"neighbours": "6 Al at a mean 2.58 Å and 4 Ru at a mean 2.98 Å"}, "guest_to_neighbours_A": {"C": [2.41], "Si": [2.46, 2.48, 2.5]}, "largest_move_of_the_host_A": 0.1, "guest_Bader_charge_e": 1.04, "guest_Hirshfeld_moment_muB": 0.91, "change_in_work_function_eV": -0.78, "segregation_energy_eV": 0.41}, "PBEsol": {"guest_Hirshfeld_moment_muB": 0.75}, "RPBE": {"guest_Hirshfeld_moment_muB": 0.86}, "change_in_work_of_separation_eV_per_guest": {"r²SCAN": 0.8, "PBEsol": 0.67, "RPBE": 0.66}, "at_this_coverage": {"r²SCAN": {"J_m2": 0.08, "percent_of_the_clean_work": 2.1}}, "agreement": "The methods agree on the sign. In r²SCAN, PBEsol and RPBE it raises the work of this parting, which isn't the easiest. They span 0.14 eV, or 18% of the largest."}, "notes_on_the_results": {"doubts": ["In r²SCAN, PBEsol and RPBE, on the faces, the cell without the guest is magnetic, and the guest can change its moments."]}}, "structure": {"about": "The lowest form at the interface, relaxed in r²SCAN, in Å, from the guest outwards. The interface is normal to z.", "cell": [[-8.948, 8.436, 0.0], [-5.965, -12.655, 0.0], [-0.541, -0.177, 22.971]], "atoms": "Ti 0.00 0.00 0.00; C -0.04 -0.08 2.44; Ru -2.59 0.03 -0.36; Si -0.58 1.67 1.95; Al -1.28 2.24 -0.52; Si 1.75 -0.59 1.94; Al -1.28 -2.33 -0.49; Si -1.38 -1.34 1.94; Al -1.19 0.01 -2.55; Al 1.75 2.18 -0.60; Al 1.87 -2.17 -0.43; Al 1.80 0.03 -2.44; Ru 3.09 0.12 -0.03; Ru 0.32 -2.07 -2.43; Ru 0.30 2.10 -2.53; C 2.95 0.77 2.43; Si 2.36 2.49 1.93; C 0.67 2.91 2.59; C -2.31 2.03 2.58; Si -3.51 0.73 1.85; C 2.14 -2.26 2.60; Si 0.86 -3.50 1.89; C -0.85 -3.02 2.60; C -3.10 -0.96 2.60; Ru -2.65 -2.11 -2.53; Ru 0.36 -4.22 -0.34; Ru 0.28 4.22 -0.46; Ru -2.65 2.13 -2.58; Si -0.07 -0.10 4.41; Ru 3.30 -2.03 -2.47; Ru 0.34 0.01 -4.59; Al -4.05 2.20 -0.53; Ru 3.34 2.12 -2.45; Al -4.15 -2.04 -0.56; Al -4.11 0.02 -2.54; Si 0.16 4.62 1.87; Al -1.18 -4.24 -2.47; Si -2.82 3.73 1.91; Ru -2.64 4.31 -0.41; Al -1.17 4.25 -2.57; Si 4.77 0.24 1.83; Si -2.08 -4.27 1.91; Si 3.86 -2.76 1.94; Ru -2.79 -4.29 -0.36; Al -1.15 -2.11 -4.59; Al 1.86 -4.19 -2.43; Al 4.76 -2.02 -0.47; Al 1.84 4.20 -2.51; Ru 3.36 4.02 0.14; Al -1.16 2.12 -4.67; Si -4.35 -2.24 1.98; C 1.18 1.17 5.02; Ru -2.65 0.01 -4.63; Si 2.92 0.74 4.40; Si 0.67 2.88 4.46; Al 1.81 -2.10 -4.58; Al 4.92 2.07 -0.48; C -1.80 0.32 5.06; Al 4.82 0.04 -2.40; Al 1.83 2.12 -4.61; Ru 3.39 -4.20 -0.25; C 0.42 -1.78 5.08; Si -2.32 2.02 4.46; Si 2.15 -2.23 4.47; Si -0.84 -3.03 4.47; Si -3.07 -0.94 4.48; Ru -5.57 0.04 -0.34; Ru 3.32 0.02 -4.56; C 3.63 3.75 2.50; C -1.57 5.02 2.57; C 5.09 -1.42 2.60; C -5.28 1.20 2.47; C 1.42 -5.16 2.60; C -3.81 -3.88 2.66; C -1.06 3.29 5.08; C 3.39 -0.94 5.06; Ru 0.34 -4.22 -4.55; Ru 0.34 4.23 -4.63; C -2.55 -2.62 5.13; Ru 6.39 -0.05 -0.18; Al -1.21 -6.30 -0.44; Al 1.79 6.16 -0.43; Al -4.15 4.27 -2.49; Al -1.04 6.36 -0.52; Al -4.17 -4.21 -2.62; Ru -5.65 -2.07 -2.53; Al 1.93 -6.24 -0.52; Al -4.14 -2.11 -4.63; C 1.38 5.89 2.59; Al -4.14 2.12 -4.65; Si 5.36 3.27 1.96; C 5.85 1.60 2.59; Si 3.18 -5.47 1.91; Si 3.10 5.50 2.01; Si 0.17 -6.37 1.93; C -4.51 4.09 2.70; C -1.56 -5.96 2.59; Si -6.51 -0.13 1.86; Ru -2.64 -4.23 -4.60; Al -1.17 0.01 -6.70; Ru -2.66 4.24 -4.62; Ru 0.33 -6.35 -2.45; C 4.13 2.02 5.04; Al 4.82 4.22 -2.36; C 1.91 4.15 5.08; Ru 0.37 6.33 -2.56; Si 3.63 3.73 4.45; C -6.09 -1.82 2.56; Si -1.57 4.99 4.46; Al 1.83 -0.01 -6.68; Si 5.13 -1.39 4.47; C -4.05 2.41 5.11; C -0.32 -4.72 5.10; C 2.66 -3.91 5.12; Si 1.41 -5.15 4.47; Al 4.80 2.11 -4.60; Al 4.81 -2.09 -4.61; Si -5.29 1.17 4.41; C -4.81 -0.52 5.07; Ru 0.31 -2.12 -6.69; Ru 3.31 -4.19 -4.57; Ru 3.34 4.21 -4.56; Si -3.80 -3.88 4.52; Ru 0.34 2.12 -6.75; Ru 6.32 2.14 -2.46; Si 1.18 1.16 6.94; Si -1.80 0.32 6.97; Si 0.43 -1.78 6.99; Ru -5.65 0.01 -4.60; Ru -2.66 -6.37 -2.46; Si -2.11 6.74 1.95; Ru -2.65 6.38 -2.51; Al -7.07 -2.08 -0.49; Si 1.40 5.86 4.47; Ru -2.63 -2.12 -6.72; Si 5.87 1.59 4.46; Ru -2.65 2.12 -6.74; Ru 3.34 -6.31 -2.53; Si -4.54 4.11 4.53; Si -1.57 -5.97 4.48; Si -6.06 -1.79 4.45; Ru 3.32 -2.10 -6.69; Ru 3.29 2.11 -6.71; C -0.54 1.58 7.58; Ru 6.30 0.02 -4.57; Si -1.06 3.29 6.97; C 1.68 -0.52 7.59; Si 3.41 -0.95 6.96; C -1.28 -1.35 7.63; Al -4.15 0.00 -6.71; Si 0.87 7.60 1.93; Si -2.55 -2.61 7.01; Al -1.15 -6.33 -4.59; Al -1.16 6.34 -4.63; Al -1.14 -4.24 -6.68; Al 1.81 -6.32 -4.59; Al -1.15 4.23 -6.73; Al 1.84 6.32 -4.64; C -0.32 6.24 5.13; Al 1.82 -4.22 -6.68; C -3.29 5.38 5.12; Al 1.84 4.22 -6.71; Al 4.81 0.00 -6.70; C -3.30 -5.58 5.12; Ru 0.42 -8.25 0.08; C -5.55 -3.46 5.12; C 2.41 2.43 7.57; Si 1.92 4.13 6.98; Si 4.14 2.01 6.95; C -0.84 7.92 2.67; C -3.54 0.73 7.61; C 0.94 -3.49 7.62; Si -0.32 -4.72 6.98; Si -4.04 2.42 7.00; Ru 0.53 8.41 -0.37; Si 2.67 -3.90 6.99; Si -4.80 -0.51 6.97; C 0.68 -8.11 2.47; C 1.91 -6.86 5.05; Al -7.13 -2.10 -4.63; Ru 0.31 -0.01 -8.78; C 0.19 4.55 7.61; Al -1.13 8.45 -2.46; C 4.65 0.32 7.56; C -2.78 3.70 7.61; Al 1.83 -8.40 -2.42; C 3.92 -2.63 7.59; Al -4.14 -4.23 -6.71; Al -4.15 4.23 -6.72; C -2.05 -4.31 7.62; C -4.29 -2.19 7.60; Ru -5.61 -2.12 -6.71; Al 1.75 -2.13 -8.72; Si -0.83 7.93 4.51; Al -1.19 -2.12 -8.84; Al -1.14 2.11 -8.88; Ru -2.67 0.02 -8.82; Ru 0.33 -6.35 -6.71; Ru 0.34 6.33 -6.75; C -1.07 -7.69 5.06; Al 4.81 4.21 -6.71; Si 0.67 -8.11 4.43; Al 1.84 2.09 -8.87; Si -0.32 6.24 7.00; Ru 3.31 -0.04 -8.81; Si -3.29 5.39 6.99; Ru 6.28 2.11 -6.70; Si -3.30 -5.57 7.00; Si -5.54 -3.45 6.99; Ru 0.33 -8.44 -4.56; Ru -2.64 -6.34 -6.72; Ru -2.64 6.34 -6.74; Ru 0.31 8.44 -4.63; Si -0.55 1.61 9.48; Si 1.72 -0.53 9.49; Si -1.29 -1.37 9.55; Ru 0.32 -4.25 -8.80; Ru 3.30 -6.33 -6.71; Si -1.39 9.52 1.91; Ru 0.35 4.21 -8.87; C 3.16 5.38 7.63; C 5.39 3.27 7.58; Al -4.09 -2.12 -8.80; C 0.17 -6.42 7.58; Si 1.92 -6.85 6.96; C 3.16 -5.60 7.61; Al -4.17 2.12 -8.80; C -6.55 -0.10 7.59; Si 2.41 2.39 9.47; C -2.58 8.34 5.09; Ru -2.63 -4.26 -8.80; Ru -2.64 4.21 -8.85; Al 4.73 2.11 -8.75; Si -3.54 0.71 9.52; Si 0.96 -3.48 9.53; C -0.01 -0.07 10.23; Al 4.84 -2.12 -8.80; Ru 3.31 -4.20 -8.82; C -2.05 6.65 7.62; Ru 3.30 4.23 -8.85; Si -1.07 -7.70 6.97; Ru -5.63 -0.01 -8.81; C -2.29 2.00 10.06; Si 0.18 4.53 9.50; C 2.95 0.73 10.09; C 0.70 2.87 10.12; Si 4.67 0.35 9.45; C 2.21 -2.22 10.07; Si -2.80 3.70 9.50; C -0.78 -3.08 10.10; Si 3.93 -2.62 9.49; C -3.01 -0.97 10.13; Si -2.06 -4.29 9.50; Si -4.30 -2.17 9.49; C 0.94 7.51 7.62; Al -1.18 8.44 -6.73; Ru 6.28 0.04 -8.89; Al -1.21 -0.05 -10.82; Al 1.78 -0.01 -10.78; Al -1.13 -6.36 -8.82; Al -1.14 6.32 -8.85; Al 1.81 -8.45 -6.71; Al 1.82 -6.35 -8.81; Al 1.81 6.31 -8.86; C 1.15 -9.80 5.07; Ru 0.29 -2.16 -10.93; Si -2.56 8.34 6.98; Ru 0.38 1.99 -11.04; C 3.67 3.61 10.11; Si 3.18 5.33 9.54; Si 5.40 3.23 9.49; C 5.16 -1.34 10.10; C -1.54 4.97 10.17; Al -7.09 -2.11 -8.72; Si 0.19 -6.43 9.47; Ru 3.14 -2.12 -10.81; C -5.29 1.11 10.13; C -3.78 -3.84 10.15; Si 3.20 -5.61 9.52; Ru -2.60 2.12 -11.00; Ru -2.71 -2.10 -10.98; Si -6.55 -0.09 9.48; C 1.45 -5.22 10.18; Al -1.12 -4.24 -10.79; Al -4.17 0.02 -10.88; Ru 3.44 2.05 -10.98; Al -1.11 4.22 -10.85; Al 1.79 -4.28 -10.80; C -4.51 4.12 10.05; Al 1.80 4.10 -10.88; C 1.42 5.83 10.15; Si -2.07 6.66 9.51; C 5.92 1.56 10.08; C -6.04 -1.77 10.07; Al 4.71 -0.12 -10.94; C -1.59 -6.00 10.19; Si 1.16 -9.81 6.97; Si 0.95 7.54 9.50; Ru 0.35 8.42 -8.85; Ru 0.33 -8.48 -8.87; Al -4.05 -4.17 -10.83; C -1.31 9.59 7.61; Al -4.14 4.25 -10.87; Ru -5.64 -2.05 -10.86; Al 4.75 4.21 -10.86; Ru 6.34 1.98 -10.79; Ru 0.34 -6.41 -11.07; C -0.78 7.87 10.13; Ru 0.40 6.36 -11.18; Ru -2.67 6.38 -10.94; C 0.63 -8.11 10.12; Ru 3.37 -6.33 -10.92; Ru 3.28 6.31 -11.06; Si -1.31 9.61 9.52; Al -1.08 8.41 -10.89; Al 1.81 -8.47 -10.89"}, "notes_on_the_results": {"doubts": ["In r²SCAN, at the interface, the cell without the guest is magnetic, which may be an artefact."]}, "run_times": ["relaxations with the learned potential PET-MAD, which propose the guest's sites, 3 runs (128 to 316 atoms): 54 to 672 s each on 16 vCPUs (AMD EPYC, Intel Xeon).", "r²SCAN relaxation, 2 runs (128 atoms): 93 to 175 s each on 8 vCPUs (AMD EPYC).", "r²SCAN single point, with a search for lower electronic states, in the DFT code (128 atoms): 162 s on 16 vCPUs (AMD EPYC).", "r²SCAN single point, with a search for lower electronic states, in the DFT code, 4 runs (128 to 316 atoms): 34 to 324 s each on one H200.", "PBEsol stresses of the perfect crystal, for its lattice, in the DFT code (2 atoms): 5 s on 16 vCPUs (AMD EPYC).", "PBEsol single point, with a search for lower electronic states, in the DFT code (128 atoms): 91 s on 16 vCPUs (Intel Xeon 6975P-C).", "PBEsol single point, with a search for lower electronic states, in the DFT code, 5 runs (128 to 316 atoms): 22 to 65 s each on one H100.", "RPBE stresses of the perfect crystal, for its lattice, in the DFT code (2 atoms): 5 s on 16 vCPUs (AMD EPYC).", "RPBE single point, with a search for lower electronic states, in the DFT code (128 atoms): 208 s on 16 vCPUs (Intel Xeon).", "RPBE single point, with a search for lower electronic states, in the DFT code, 5 runs (128 to 316 atoms): 21 to 63 s each on one H100.", "r²SCAN relaxation, 3 runs (316 atoms): 16 to 52 s each on one H200.", "r²SCAN relaxation, 9 runs (316 atoms): 277 to 908 s each on 16 vCPUs (AMD EPYC, Intel Xeon, Intel Xeon 6975P-C).", "r²SCAN single point, with a search for lower electronic states, in the DFT code, 12 runs (316 atoms): 80 to 179 s each on one H100.", "PBEsol single point, with a search for lower electronic states, in the DFT code, 2 runs (316 atoms): 38 to 41 s each on one H200.", "RPBE single point, with a search for lower electronic states, in the DFT code, 2 runs (316 atoms): 34 to 41 s each on one H200.", "r²SCAN relaxation, 7 runs (316 atoms): 58 to 96 s each on one H100."]}